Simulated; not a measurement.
{"formula": "Ge0.75Pb0.25Se", "space_group": "Pnma", "property": "random alloy", "of": {"alloy": "Ge1-xPbxSe", "x": 0.25}, "method": {"name": "r²SCAN+rVV10 on a special quasirandom cell of 96 atoms, at 0 K and without the entropy of mixing; the gap is HSE06's without spin–orbit coupling, self-consistent on one k-point, plus what a dense mesh adds in the end members, and with degenerate band edges averaged", "program": "The DFT code, and icet 4.0 for the arrangement", "known_error": "In our tests on 150 semiconductors to which it gave 1 to 4 eV, HSE06 missed the measured gap by 0.3 eV on average, and was up to about 1 eV too narrow in ionic ones."}, "notes": ["A point with no name holds a band edge of an end member, and in the alloy may lie on a valley's slope.", "The distances are means over each shared site's 3 nearest atoms.", "The formation energy is relative to diamond Ge, fcc Pb and trigonal Se.", "Coordinates of k are in the reciprocal axes of the conventional cell."], "values": {"band_gap_eV": 1.45, "band_gap_with_spin_orbit_eV": 1.33, "gap_type": "indirect", "valence_top_at": "near k = (0, 0, 0.32)", "conduction_bottom_at": "Γ", "least_direct_gap_eV": 1.54, "gaps_to_the_conduction_edge_at_other_points_eV": {"near k = (0, 0.38, 0)": 1.46, "near k = (0, 0.31, 0.23)": 1.56, "zone-boundary point k = (0, 0.5, 0)": 1.7}, "bowing_at_this_x_eV": null, "end_members_gaps_in_this_structure_eV": {"GeSe": 1.36}, "mixing_energy_meV_per_atom": 17.0, "interaction_parameter_eV_per_shared_site": 0.182, "formation_energy_eV_per_atom": -0.31, "density_g_per_cm3": 6.11, "volume_Å3_per_atom": 25.17, "volume_above_vegards_law_percent": 0.9, "mean_nearest_neighbour_distances_Å": {"Ge–Se": 2.56, "Pb–Se": 2.87}}, "structure": {"cell": {"a": 11.292, "b": 3.926, "c": 4.543}, "sites": [[{"Ge": 0.75, "Pb": 0.25}, "4c", 0.1242, 0.25, 0.119], ["Se", "4c", 0.3521, 0.25, 1.0039]], "relaxed_in": "r²SCAN+rVV10", "starting_structure": "one between the relaxed GeSe and PbSe, both begun in the structure of GeSe, which is a measured one from the Crystallography Open Database"}, "ground_state": {"method": "r²SCAN+rVV10", "program": "dft", "energy_above_hull_meV_per_atom": 40}, "notes_on_the_results": {"notes": ["The gap with spin–orbit coupling is HSE06's, less the 0.12 eV that the coupling takes from r²SCAN+rVV10's gap in this cell.", "The bowing has no value, since the end members' structures differ too much. Taken as they stand, the gaps would give 2.79 eV.", "That figure is of the gap from near k = (0, 0, 0.32) to Γ, which is 1.42 eV in GeSe and 3.64 in PbSe.", "In the form that it relaxes to, PbSe has a gap of 0.73 eV.", "PbSe relaxes far from this structure, into space group Fm-3m, and the mixing energy and Vegard's law are taken from that form.", "Among measured and predicted phases the hull is of Pb2Ge2Se5 (P2_1/c), GeSe (R-3m) and Ge, and lies 23 meV per atom below those end members.", "The structure is the supercell's average, in GeSe's symmetry, and the atoms lie up to 0.39 Å from its sites. A learned potential took the relaxation's first steps, and DFT finished it.", "The GeSe on the hull lies 29 meV per atom below a measured form, which is in space group Pnma (COD 1528768).", "Another structure of this formula, one from the Materials Project in space group Pm, lies 5 meV per atom above the crystal, which counts as a tie, and has nearly the same volume."]}, "run_times": {"this_property": ["r²SCAN+rVV10 single point (8 atoms, 50 k-points, spin-polarised): 8 s on 4 vCPUs (AMD EPYC 9R45).", "r²SCAN+rVV10 relaxation, 2 runs (8 atoms, 9 steps): 18 s (50 k-points) and 29 s (210 k-points) on 4 vCPUs.", "r²SCAN+rVV10 single point with band energies, 2 runs (8 atoms, 60 k-points): 6 s (bands at 11 k-points) and 15 s (bands at 84 k-points) on 4 vCPUs (Intel Xeon).", "The learned potential PET-MAD, first guess at the structure, which DFT may not use (8 atoms): 17 s on 4 vCPUs (Intel Xeon).", "r²SCAN+rVV10 single point, 5 runs: from 6 s (2 atoms, 9×9×9 k-mesh) to 30 s (8 atoms, 96 k-points) on 4 vCPUs, summing to 1.7 min.", "r²SCAN+rVV10 relaxation, 3 runs (8 atoms): from 13 s (36 k-points, 3 steps) to 31 s (24 k-points, 10 steps) on 4 vCPUs (Intel Xeon), summing to 73 s.", "r²SCAN+rVV10 relaxation, 2 runs: 30 s (8 atoms, 196 k-points, 4 steps) and 2.9 min (96 atoms, 2×2×2 k-mesh, 7 steps) on 16 vCPUs.", "r²SCAN+rVV10 single point with band energies, 4 runs: from 7 s (2 atoms, 7×7×7 k-mesh, bands at 5 k-points) to 14 s (8 atoms, 12 k-points, bands at 5 k-points) on 4 vCPUs (Intel Xeon), summing to 43 s.", "r²SCAN+rVV10 single point with band energies (96 atoms, 1 k-point, bands at 6 k-points): 2.0 min on 16 vCPUs (Intel Xeon).", "The learned potential PET-MAD, relaxations of the shaken end members, with the choice of their supercell (96 atoms): 28 s on 4 vCPUs (Intel Xeon).", "HSE06 single point with band energies, 4 runs (8 atoms, bands at 5 k-points): from 32 s to 52 s (both of those: 12 k-points) on 16 vCPUs (Intel Xeon), summing to 2.8 min.", "icet and the learned potential PET-MAD, search for a special quasirandom structure, and its relaxation to start DFT from (96 atoms): 81 s on 4 vCPUs (AMD EPYC).", "r²SCAN+rVV10+SOC single point with band energies, 2 runs (8 atoms, 12 k-points, bands at 5 k-points): 28 to 34 s each on 4 vCPUs (Intel Xeon).", "r²SCAN+rVV10+SOC single point with band energies (96 atoms, 1 k-point, bands at 2 k-points): 2.4 min on 16 vCPUs (AMD EPYC).", "HSE06 single point with unfolded bands (96 atoms, 1 k-point, bands at 5 k-points): 1.7 h on 32 vCPUs (Intel Xeon).", "Together these used 57 vCPU-hours.", "Its runs, timed or not, include those on its pure end members."]}}